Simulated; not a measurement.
{"formula": "SrGeN2", "space_group": "I-42d", "property": "dielectric response", "method": {"name": "r²SCAN perturbation theory, at 0 K", "program": "dft", "known_error": "In our tests against measurements, in r²SCAN, electronic permittivities of main-group and closed-shell compounds were typically 4% too high (65 crystals), and static ones under 20 were 4% off (85, mostly measured at room temperature)."}, "notes": ["The indices and the reflectance, at normal incidence, hold well below the gap and above the vibrations, and the polarisability is by Clausius and Mossotti's relation. A single permittivity is a mean over directions, and the single index and the reflectance follow from the mean electronic permittivity. The principal indices are listed lowest first, and the birefringence is their spread.", "Tensors have x along a and y in the plane of a and b, and a Born tensor is that of the atom at its site's listed position, with a row for each direction of the field.", "The listed frequencies are harmonic, at Γ and transverse, with each degenerate set given once. Stability away from Γ wasn't calculated.", "The static permittivity is for a cell that keeps its shape, so it leaves out any part from a piezoelectric strain.", "The remaining notes are on the crystal's structure and ground state.", "The gap in r²SCAN is typically 20 to 30% too narrow, by our tests."], "caution": "Some of these results are doubtful; see the notes after them.", "structure": {"cell": {"a": 5.646, "c": 7.19}, "sites": [["Sr", "4a", 0, 0, 0], ["Ge", "4b", 0, 0, 0.5], ["N", "8d", 0.3499, 0.25, 0.125]], "relaxed_in": "r²SCAN", "starting_structure": "a calculated one from the Open Quantum Materials Database"}, "values": {"static_permittivity": 14.4, "electronic_permittivity": 5.27, "ionic_permittivity": 9.13, "refractive_index": 2.3, "principal_refractive_indices": [2.223, 2.332, 2.332], "birefringence": 0.109, "reflectance_below_the_gap": 0.155, "electronic_polarisability_Å3_per_formula_unit": 8.04, "static_permittivity_tensor": [[13.0, 0, 0], [0, 13.0, 0], [0, 0, 17.3]], "electronic_permittivity_tensor": [[5.44, 0, 0], [0, 5.44, 0], [0, 0, 4.94]], "born_charges_e": [{"site": "Sr", "mean": 2.44, "tensor": [[2.54, -0.02, 0], [0.02, 2.54, 0], [0, 0, 2.24]]}, {"site": "Ge", "mean": 3.13, "tensor": [[3.36, -0.57, 0], [0.57, 3.36, 0], [0, 0, 2.68]]}, {"site": "N", "mean": -2.79, "tensor": [[-2.63, 0, 0], [0, -3.27, 0.37], [0, 0.65, -2.46]]}], "infrared_active_frequencies_cm-1": [128, 168, 176, 241, 299, 343, 522, 689, 740], "permittivity_that_each_adds": [2.59, 0.69, 1.25, 0.3, 0.44, 1.27, 1.98, 0.25, 0.37], "other_optical_frequencies_cm-1": [131, 306, 310, 489, 583, 784], "highest_polar_longitudinal_frequency_cm-1": 805}, "ground_state": {"method": "r²SCAN", "program": "dft", "energy_above_hull_meV_per_atom": 23, "magnetic_order": "none"}, "notes_on_the_results": {"notes": ["The k-mesh may be coarse for the vibrations. It wasn't refined further, since a small error in their forces would change the static permittivity by under 4%.", "Of the 9.13 that the ions add to the mean permittivity, 2.59 comes from the vibration at 128 cm⁻¹ (kinetic energy 53% Sr, 30% Ge and 17% N), 1.98 from that at 522 cm⁻¹ (77% N and 23% Ge) and 1.27 from that at 343 cm⁻¹ (74% N and 26% Ge). The polar vibrations' mean frequency, weighted by what each adds and taken over inverse squares, is 190 cm⁻¹.", "The lowest optical vibration's kinetic energy is 53% Sr, 30% Ge and 17% N, and the highest one's 100% N.", "The remaining notes are on the crystal's structure and ground state.", "The crystal lies 23 meV per atom above another structure of this formula, one from Alexandria in space group C2/c."]}, "run_times": {"this_property": ["r²SCAN DFPT Γ-point phonons, permittivity and Born charges with their ground state (8 atoms, 72 k-points, further k-points of its own for the field's response): 46 s on 4 vCPUs (Intel Xeon)."]}}